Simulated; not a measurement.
{"formula": "NaCN2H", "space_group": "Pbcm", "property": "electronic permittivity and Born charges", "method": {"name": "HSE06 perturbation theory, with the ions held, on the structure from r²SCAN", "program": "dft", "known_error": "In our tests of HSE06 on 19 crystals without moments, the electronic permittivity was typically 2% from the measured one, and at worst 35% too low, but no tested crystal was molecular or hydrogen-bonded."}, "notes": ["The indices and the reflectance, at normal incidence, hold well below the gap and above the vibrations, and the polarisability is by Clausius and Mossotti's relation. A single permittivity is a mean over directions, and the single index and the reflectance follow from the mean electronic permittivity. The principal indices are listed lowest first, and the birefringence is their spread.", "Tensors have x along a and y in the plane of a and b, and a Born tensor is that of the atom at its site's listed position, with a row for each direction of the field. An element's sites are numbered in the structure's order.", "The structure's stability wasn't tested in HSE06.", "The remaining notes are on the crystal's structure and ground state.", "The gap in r²SCAN is typically 20 to 30% too narrow, by our tests."], "structure": {"cell": {"a": 3.461, "b": 10.395, "c": 6.424}, "sites": [["Na", "4c", 0.2326, 0.25, 0], ["C", "4d", 0.1964, 0.5494, 0.25], ["N", "4d", 0.119, 0.4299, 0.25], ["N", "4d", 0.2946, 0.6593, 0.25], ["H", "4d", 0.1712, 0.9133, 0.25]], "relaxed_in": "r²SCAN", "starting_structure": "a measured one from the Crystallography Open Database"}, "values": {"electronic_permittivity": 2.45, "refractive_index": 1.57, "principal_refractive_indices": [1.448, 1.489, 1.744], "birefringence": 0.296, "reflectance_below_the_gap": 0.049, "electronic_polarisability_Å3_per_formula_unit": 4.5, "electronic_permittivity_tensor": [[2.22, 0, 0], [0, 3.04, 0], [0, 0, 2.1]], "born_charges_e": [{"site": "Na", "mean": 1.17, "tensor": [[1.04, 0, 0], [0, 1.38, -0.1], [0, -0.03, 1.07]]}, {"site": "C", "mean": 1.09, "tensor": [[0.28, 0.52, 0], [0.82, 2.8, 0], [0, 0, 0.19]]}, {"site": "N1", "mean": -1.34, "tensor": [[-0.72, -0.41, 0], [-0.4, -2.47, 0], [0, 0, -0.84]]}, {"site": "N2", "mean": -1.3, "tensor": [[-0.94, -0.17, 0], [-0.41, -2.14, 0], [0, 0, -0.81]]}, {"site": "H", "mean": 0.39, "tensor": [[0.34, -0.11, 0], [0.01, 0.43, 0], [0, 0, 0.38]]}]}, "ground_state": {"method": "r²SCAN", "program": "dft", "energy_above_hull_meV_per_atom": 41, "magnetic_order": "none"}, "run_times": {"this_property": ["HSE06 single point (20 atoms, 12 k-points): 9 s on 16 vCPUs (AMD EPYC).", "HSE06 DFPT permittivity and Born charges with their ground state (20 atoms, 12 k-points, further k-points of its own for the field's response): 34 s on 16 vCPUs (AMD EPYC).", "Together these used 11 vCPU-minutes."]}}